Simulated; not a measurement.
{"formula": "Cs2HgBiH", "space_group": "P2_1/m", "property": "Bader charges", "method": {"name": "r²SCAN+rVV10, with Bader's analysis of the density", "program": "our DFT code", "known_error": "In our tests on over 100 crystals, our DFT code's and VASP's mean charges of an element differed by 0.01 e in the median, and by about 0.3 e at most, in perchlorates, where our DFT code's match a calculation with all the electrons."}, "notes": ["A Bader charge is not an oxidation state: in a salt it's usually smaller, and in an alloy it also counts how the atoms share the space.", "Our own script averages the atoms' charges, and gives any maximum of the density on a bond between two like atoms of a non-metal or metalloid to those atoms.", "The values leave out spin–orbit coupling.", "The remaining notes are on the crystal's structure and ground state.", "Without spin–orbit coupling, a narrow gap in r²SCAN+rVV10 of a compound of Sb, Te, Hg or Tl can be too wide as well as too narrow."], "structure": {"cell": {"a": 7.846, "b": 4.868, "c": 10.62, "beta": 108.25}, "sites": [["Cs", "2e", 0.2024, 0.25, 0.3992], ["Cs", "2e", 0.2145, 0.25, 0.965], ["Hg", "2e", 0.545, 0.25, 0.7612], ["Bi", "2e", 0.6613, 0.25, 0.2875], ["H", "2e", 0.7939, 0.25, 0.8234]], "relaxed_in": "r²SCAN+rVV10", "starting_structure": "a calculated one from the Alexandria database"}, "values": {"mean_charges_e": {"Cs": 0.72, "Hg": -0.24, "Bi": -0.76, "H": -0.44}, "mean_basin_volumes_Å3": {"Cs": 43.3, "Hg": 33.9, "Bi": 55.6, "H": 14.6}}, "ground_state": {"method": "r²SCAN+rVV10", "program": "our DFT code", "energy_above_hull_meV_per_atom": 14, "magnetic_order": "none"}, "run_times": {"this_property": ["Our DFT code, r²SCAN+rVV10 single point with Bader charges (10 atoms, 96 k-points): 50 s on 4 vCPUs (Intel Xeon)."]}}